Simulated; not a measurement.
{"formula": "Ag2NbO2(PO4)", "space_group": "C2/m", "property": "refractive index and optical absorption", "method": {"name": "r²SCAN by independent particles, moved to HSE06's gap, without excitons, local fields, phonons or spin–orbit coupling", "program": "dft", "known_error": "In our tests on 54 crystals with direct gaps over 1.2 eV, it missed the refractive index measured below the gap by 3% on average, while Abbe numbers were about a quarter too high, and absorption near the edge was often only half the measured."}, "notes": ["The onsets share the error of HSE06's gap. In our tests on 35 oxides of early transition metals to which it gave over 4 eV, HSE06's gap was always wider than the measured one, mostly an edge of absorption, by 1.0 eV on average.", "The remaining notes are on the crystal's structure and ground state.", "r²SCAN puts Cu's and Ag's filled d levels too high, so such a compound's gap is typically 0.8 to 1.5 eV too narrow, and can close."], "caution": "Some of these results are doubtful; see the notes after them.", "values": {"refractive_index_at_long_wavelengths": 1.96, "electronic_permittivity": 3.83, "refractive_index_at_589_nm": 2.0, "refractive_index_at_589_nm_by_polarisation": {"along b": 1.93, "at 27° from c": 1.99, "at 24° from a": 2.08}, "birefringence_at_long_wavelengths": 0.133, "birefringence_at_589_nm": 0.147, "abbe_number": 30, "onset_of_direct_absorption_at_1_per_μm_eV": 4.35, "onset_above_band_gap_eV": 0.29, "onset_of_direct_absorption_at_10_per_μm_eV": 4.9, "direct_absorption_at_589_nm_per_μm": 0, "efficiency_of_an_ideal_solar_cell_0.5_μm_thick_by_direct_absorption_percent": 0.0}, "structure": {"cell": {"a": 12.91, "b": 6.504, "c": 6.356, "beta": 87.28}, "sites": [["Ag", "8j", 0.1365, 0.2451, 0.1145], ["Nb", "4i", 0.387, 0, 0.408], ["P", "4i", 0.1512, 0, 0.6567], ["O", "4i", 0.0993, 0, 0.8761], ["O", "4i", 0.2709, 0, 0.6669], ["O", "4i", 0.3067, 0, 0.1871], ["O", "4i", 0.4782, 0, 0.705], ["O", "8j", 0.119, 0.1912, 0.5318]], "relaxed_in": "r²SCAN", "starting_structure": "a calculated one from the Open Quantum Materials Database"}, "ground_state": {"method": "r²SCAN", "program": "dft", "energy_above_hull_meV_per_atom": 26, "magnetic_order": "none"}, "notes_on_the_results": {"notes": ["Every transition is moved up by 1.28 eV, which makes the least direct gap 4.13 eV, as in HSE06. The band gap in HSE06 is 4.06 eV, and without phonons nothing is absorbed between the two.", "The transition across r²SCAN's least direct gap, at Γ, is weak: its Kane energy 2|p|²/m is 0.03 eV, as a mean over polarisations. The first transition at that point whose mean Kane energy is 1 eV or more lies 2.06 eV higher.", "The polarisations' onsets lie close together: their spread, from where one reaches 1 per μm to where all do, is 0.02 eV.", "Up to 11 eV, the mean ε₂, smoothed, has peaks of 3.1 at 5.7 eV, 3.5 at 7.4 eV and 3.7 at 9.2 eV.", "Spin–orbit coupling, which is left out, narrows the band gap by 0.06 eV, and may move the onsets by as much."]}, "run_times": {"this_property": ["HSE06 single point with band energies (20 atoms, 36 k-points, bands at 5 k-points): 50 s on 16 vCPUs (AMD EPYC).", "r²SCAN single point with independent-particle optics, 2 runs (20 atoms, 72 k-points): 33 s (1 k-point for the optics, 42 empty bands) and 8.9 min (69 empty bands) on 4 vCPUs (AMD EPYC).", "Together these used 51 vCPU-minutes."]}}